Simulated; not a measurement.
{"formula": "ZrTiCuAu", "space_group": "P4mm", "property": "plasma frequency and Fermi velocity", "method": {"name": "r²SCAN", "program": "The DFT code and BoltzTraP2 26.3.1", "known_error": "In our tests on 28 metals, its plasma frequencies missed the measured ones by 13% in the median and were mostly too high, most of all in the magnets Fe and FeSn, at 1.7 and 2.6 times the measured."}, "notes": ["BoltzTraP2 interpolated the bands from 338 irreducible k-points. The sums over the Fermi surface are at 300 K, without spin–orbit coupling. The plasma frequency is Drude's, unscreened. All electrons are taken to have one mean free path λ, which isn't calculated. Correlations that make electrons heavier are left out.", "These are the figures of the magnetic order that is given, and can change much with that order."], "caution": "The crystal's structure or ground state is in some doubt; see the notes after the results.", "structure": {"cell": {"a": 3.317, "c": 6.205}, "sites": [["Zr", "1a", 0, 0, 0], ["Ti", "1b", 0.5, 0.5, 0.296], ["Cu", "1b", 0.5, 0.5, 0.7546], ["Au", "1a", 0, 0, 0.5253]], "relaxed_in": "r²SCAN", "starting_structure": "a calculated one from the Alexandria database"}, "values": {"plasma_frequency_eV": 4.05, "rms_fermi_velocity_1e5_m_per_s": 4.34, "resistivity_times_mean_free_path_1e-16_ohm_m2": 13.6, "lowest_plasma_frequency_eV": 3.64, "highest_plasma_frequency_eV": 4.23, "resistivity_times_mean_free_path_along_best_axis_1e-16_ohm_m2": 12.4, "resistivity_times_mean_free_path_along_worst_axis_1e-16_ohm_m2": 16.7}, "ground_state": {"method": "r²SCAN", "program": "dft", "energy_above_hull_meV_per_atom": 66, "magnetic_order": "antiferromagnetic", "kind_of_order_is_decided_in_this_method": false}, "notes_on_the_results": {"notes": ["The plasma frequency is 4.23 eV in the ab plane and 3.64 along c, with a root mean square of 4.05. On their own k-mesh, these sums have 0.57 states per eV and atom at the Fermi level.", "The resistivity times λ is 12.4 × 10⁻¹⁶ Ω m² in the ab plane and 16.7 along c, with a harmonic mean of 13.6.", "The remaining notes are on the crystal's structure and ground state.", "The magnetic order is undecided, since the lowest states are too close to rank with confidence. Only some starts reach its moments, and DFT often gives such a metal moments that the real one lacks, so this one's may not be real."]}, "run_times": {"this_property": ["r²SCAN single point with band energies, 5 runs (8 atoms, 1,568 k-points, spin-polarised): from 23 s (bands at 65 k-points) to 2.2 min (bands at 320 k-points) on 16 vCPUs (AMD EPYC), summing to 5.2 min.", "BoltzTraP2, band interpolation and Boltzmann transport, 3 runs (8 atoms, 8 bands): from 6 s (65 irreducible k-points) to 8 s (338 irreducible k-points) on 4 vCPUs (AMD EPYC), summing to 21 s.", "Together these used 84 vCPU-minutes."]}}